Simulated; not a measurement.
{"formula": "Fe3PdN", "space_group": "Pm-3m", "property": "optical response and colour of a metal", "method": {"name": "r²SCAN", "program": "dft", "known_error": "In our tests on 21 metals, its reflectance near 633 nm missed the measured one by 4 percentage points in the median, but by 19 to 28 in copper, TiN and AuAl₂, and in an earlier test by 38 in VN."}, "notes": ["The spectrum is that of independent particles, without local fields or spin–orbit coupling. The free electrons' damping isn't calculated, but taken as 0.1 eV. The transitions between bands are smeared by 0.1 eV, and their lifetimes, which would smooth peaks and dips, are left out.", "A reflectance is a flat surface's at normal incidence, and the colour is that of its mirror reflection in daylight. They and ε are means over polarisations. The film is free-standing and has that mean ε, and the sunlight is AM1.5G. The sphere is far smaller than the wavelength, and a value for a range is a mean over photon energy. The dip is the lowest clear local minimum from 390 to 750 nm, and its place is only rough.", "These are the figures of the magnetic order that is given, and can change much with that order. The plasma energy and colour can be far off if the moments are false.", "The lowest plasmon is taken as the first energy at which ε₁ rises through zero with an ε₂ under 2, or under 5 if that zero is sharp.", "The remaining notes are on the crystal's structure and ground state.", "r²SCAN can give a metal moments that are too large, or that the real one lacks, and can choose the wrong order."], "structure": {"cell": {"a": 3.846}, "sites": [["Fe", "3c", 0, 0.5, 0.5], ["Pd", "1a", 0, 0, 0], ["N", "1b", 0.5, 0.5, 0.5]], "relaxed_in": "r²SCAN", "starting_structure": "a calculated one from the Materials Project"}, "values": {"unscreened_plasma_energy_of_free_electrons_eV": 3.44, "lowest_plasmon_eV": null, "interband_onset_eV": null, "reflectance_percent": {"450 nm": 50, "550 nm": 47, "633 nm": 46, "650 nm": 48}, "permittivity_at_633_nm": {"ε1": 4.1, "ε2": 16}, "dip_in_reflectance": {"wavelength_nm": 610, "reflectance_percent": 45}, "interband_ε2": {"0.5 eV": 47, "0.75 eV": 37, "1 eV": 19, "1.25 eV": 23, "1.5 eV": 21, "2 eV": 16, "3 eV": 15, "5 eV": 9.6}, "colour_CIELAB": {"L*": 74, "a*": 0, "b*": -3, "C*": 3}, "sunlight_absorbed_by_an_opaque_piece_percent": 48, "daylight_through_a_10_nm_film_percent": 26, "absorption_of_a_small_sphere_in_water_um2_per_um3": {"400 to 700 nm": 13, "700 to 1350 nm": 5.8}, "mean_interband_ε2_from_800_to_2500_nm": 29}, "ground_state": {"method": "r²SCAN", "program": "dft", "energy_above_hull_meV_per_atom": 0, "magnetic_order": "ferromagnetic"}, "notes_on_the_results": {"notes": ["The mean ε₁ first rises through zero at 0.45 eV, but with an ε₂ of 50 that is too damped to count as a plasmon. The mean ε has no plasmon up to 24 eV.", "Up to 8 eV, the mean ε₂ of the transitions between bands has a local peak of 57 at 0.6 eV. It is already over 1 at 0.3 eV, the lowest energy that is looked at, so no onset is given.", "The absorption of a small sphere of it in water has no strong, clear peak between 0.5 and 5 eV, but rises to 52 μm² per μm³ by 5 eV. The sphere's plasmon needs ε₁ near −3.5 and a small ε₂."]}, "run_times": {"this_property": ["r²SCAN single point with independent-particle optics (5 atoms, 1,458 k-points, 40 empty bands, spin-polarised): 4.0 min on 4 vCPUs (AMD EPYC)."]}}